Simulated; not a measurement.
{"formula": "K2ScCrO4", "space_group": "P2/m", "property": "orbital make-up of the electronic states", "method": {"name": "r²SCAN+U (U = 1 eV on Cr), with Löwdin's projections of the states", "program": "our DFT code", "known_error": "In our tests on eleven compounds of Cr to Ni, VASP's U, which acts on other orbitals than our DFT code's, gave the d states 1 to 9 points more of the valence edge, in one made the lowest empty state another band's, and moved the d states' centre up by up to 0.4 eV and the anion's p down by up to 0.6 in the five where those were compared, while another choice of orbitals often changes a share by 10 to 60% of itself."}, "notes": ["Our DFT code projects the states on free atoms' orbitals, made orthogonal by Löwdin's method, and our own script averages over energy, so counts and shares are approximate.", "A shell's centre is the mean energy of the middle 80% of its filled states, over all its element's atoms, and its marks are the means around their 10% and 90% points. Its count includes its share of the bonds, so a formally empty shell has one too.", "What a shell has below the lowest energy that is counted, as in the 2s bands of N, O and F, is left out, so its count can be short.", "Energies are from the valence-band top, and states are counted down to −12 eV, or −17 for K 3p. A shell may have gaps between its marks, so its centre is a mean and needn't be a level. Weight in a distant band can pull a mark far out, and the centre too.", "The U lowers the filled states of the shell that it acts on and raises the empty ones, so these figures depend on its size.", "The shares of the highest filled and the lowest empty state are means over any states that are degenerate with them. Those within 0.3 eV can differ, since a flatter band nearby can outweigh that state.", "The rest of the states lies in shells that aren't named, such as most elements' outer s, or in no orbital, as between the atoms. Most metals' empty p shells aren't projected on, so their neighbours' counts and shares take in part of that weight.", "The d shell of Sc is wide enough to take in part of the neighbours' states, so its weight in the filled states can be too high.", "The remaining notes are on the crystal's structure and ground state.", "In our tests on oxides, the gap in r²SCAN with a U missed measured ones by 0.5 eV on average, and was about as often too wide as too narrow.", "r²SCAN+U can choose the wrong magnetic order, or give one to a crystal that really has none."], "values": {"filled_shells": {"K 3p": {"electrons_per_atom": 5.9, "centre_eV": -13.48, "lower_mark_eV": -14.3, "upper_mark_eV": -13.0}, "Sc 3d": {"electrons_per_atom": 1.2, "centre_eV": -3.08, "lower_mark_eV": -4.3, "upper_mark_eV": -1.9}, "Cr 3d": {"electrons_per_atom": 4.1, "centre_eV": -2.0, "lower_mark_eV": -4.2, "upper_mark_eV": -0.2}, "O 2p": {"electrons_per_atom": 5.1, "centre_eV": -2.65, "lower_mark_eV": -4.1, "upper_mark_eV": -1.2}}, "shares_within_0.3_eV_of_the_valence_band_top_percent": {"Cr 3d": 55, "O 2p": 39, "Sc 3d": 1, "the rest": 5}, "shares_within_0.3_eV_of_the_conduction_band_bottom_percent": {"Cr 3d": 62, "O 2p": 15, "Sc 3d": 11, "the rest": 12}, "shares_of_the_highest_filled_state_percent": {"Cr 3d": 51, "O 2p": 43, "Sc 3d": 1, "the rest": 5}, "shares_of_the_lowest_empty_state_percent": {"Cr 3d": 45, "Sc 3d": 29, "O 2p": 7, "the rest": 18}}, "structure": {"cell": {"a": 5.404, "b": 3.141, "c": 6.313, "beta": 106.78}, "sites": [["K", "1a", 0, 0, 0], ["K", "1e", 0.5, 0.5, 0], ["Sc", "1f", 0, 0.5, 0.5], ["Cr", "1g", 0.5, 0, 0.5], ["O", "2m", 0.2342, 0, 0.677], ["O", "2n", 0.2851, 0.5, 0.3267]], "relaxed_in": "r²SCAN+U (U = 1 eV on Cr)", "starting_structure": "a calculated one from the Alexandria database"}, "ground_state": {"method": "r²SCAN+U", "program": "our DFT code", "energy_above_hull_meV_per_atom": 23, "magnetic_order": "antiferromagnetic"}, "notes_on_the_results": {"notes": ["The highest energy at which K 3p holds most of the states is −12.82 eV, and the next band begins 7.70 eV above that."]}, "run_times": {"this_property": ["Our DFT code, r²SCAN+U single point with density of states (16 atoms, 96 k-points, 864-point k-mesh for the density of states, spin-polarised): 51 s on 16 vCPUs (Intel Xeon)."]}}